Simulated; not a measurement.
{"formula": "Y4N2Te2Se", "space_group": "C2/m", "property": "effective masses", "method": {"name": "r²SCAN without spin–orbit coupling or phonons, as the bare bands' conductivity masses, averaged over each edge's carriers at 300 K", "program": "The DFT code and BoltzTraP2 26.3.1", "known_error": "In our tests against HSE06 with spin–orbit coupling, r²SCAN's mean masses were 8% off for the electrons of 12 semiconductors and 13% off for the holes of nine, which were mostly too light."}, "notes": ["A carrier's mass is the harmonic mean over directions.", "The distance to the next band is the least at one k-point, among the states within 0.1 eV of the edge.", "Spin–orbit coupling on its heavy atoms can change the masses markedly.", "Coordinates of k are in the reciprocal axes of the conventional cell."], "caution": "The crystal's structure or ground state is in some doubt; see the notes after the results.", "structure": {"cell": {"a": 15.64, "b": 4.013, "c": 7.263, "beta": 106.5}, "sites": [["Y", "4i", 0.2104, 0, 0.1482], ["Y", "4i", 0.446, 0, 0.2262], ["N", "4i", 0.3233, 0, 0.0119], ["Te", "4i", 0.1344, 0, 0.5374], ["Se", "2a", 0, 0, 0]], "relaxed_in": "r²SCAN", "starting_structure": "a calculated one from the Alexandria database"}, "values": {"electron_mass_mₑ": 0.59, "electron_masses_by_direction_mₑ": {"along b": 0.24, "at 4° from [10−1]": 1.4, "at 26° from the normal to the ab plane": 4.9}, "electron_density_of_states_mass_mₑ": 1.0, "effective_density_of_conduction_states_at_300_K_per_cm3": 2.5e+19, "conduction_bottom_at": "zone-boundary point k = (1, 0, −0.5)", "distance_to_the_next_conduction_band_eV": 1.47, "hole_mass_mₑ": 0.36, "hole_masses_by_direction_mₑ": {"along b": 0.15, "along c": 1.0, "normal to the bc plane": 1.8}, "hole_density_of_states_mass_mₑ": 0.97, "effective_density_of_valence_states_at_300_K_per_cm3": 2.4e+19, "valence_top_at": "near k = (0.51, 0, 0.36)", "distance_to_the_next_valence_band_eV": 0.33}, "ground_state": {"method": "r²SCAN", "program": "dft", "energy_above_hull_meV_per_atom": 48, "magnetic_order": "none"}, "notes_on_the_results": {"notes": ["The remaining notes are on the crystal's structure and ground state.", "Without spin–orbit coupling, a narrow gap in r²SCAN of a compound of Sb, Te, Hg or Tl can be too wide as well as too narrow."]}, "run_times": {"this_property": ["r²SCAN single point with band energies, 3 runs (9 atoms, 120 k-points): from 9 s (bands at 1 k-point) to 15 s (bands at 72 k-points) on 4 vCPUs (AMD EPYC), summing to 35 s.", "r²SCAN single point with band energies, 4 runs (9 atoms, 120 k-points): from 12 s (bands at 320 k-points) to 26 s (bands at 245 k-points) on 16 vCPUs (AMD EPYC), summing to 63 s.", "BoltzTraP2, band interpolation and Boltzmann transport (9 atoms, 3 bands, 531 irreducible k-points): 26 s on 4 vCPUs (AMD EPYC).", "Together these used 21 vCPU-minutes."]}}